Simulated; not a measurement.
{"formula": "LiCl", "space_group": "Fm-3m", "property": "band gap under pressure", "method": {"name": "r²SCAN, from cells of slightly less and more volume with the shape and atoms relaxed, at 0 K", "program": "dft", "known_error": "In our tests of r²SCAN on nine mostly stiff crystals without moments, the gap's dE/d ln V was on average 1.0 eV from the measured one and its dE/dP 7 meV per GPa, though a soft crystal's error per GPa can be many times that."}, "notes": ["The remaining notes are on the crystal's structure and ground state.", "The gap of a halide in r²SCAN is typically 25 to 35% too narrow, by our tests."], "structure": {"cell": {"a": 5.113}, "sites": [["Li", "4a", 0, 0, 0], ["Cl", "4b", 0.5, 0.5, 0.5]], "relaxed_in": "r²SCAN", "starting_structure": "a measured one from the Crystallography Open Database"}, "values": {"gap_slope_with_pressure_meV_per_GPa": 180, "gap_slope_with_log_volume_eV": -6.28, "least_direct_gap_slope_with_log_volume_eV": -6.28, "hydrostatic_bulk_modulus_GPa": 34.8}, "measured": ["The measured bulk modulus is 35.4 GPa, at 4.2 K (quoted by Doll and Stoll, arXiv:cond-mat/9707218, 1997).", "Crystals usually soften as they warm, so a modulus that is measured at room temperature tends to lie below the true one at 0 K.", "Measured: bulk modulus 29.8 GPa (rocksalt, 298 K, isothermal, from compiled compressibilities).", "Measured: bulk modulus 29.68 GPa (298 K, isothermal).", "Measured: bulk modulus 29.8 GPa (rocksalt, 293 K)."], "ground_state": {"method": "r²SCAN", "program": "dft", "energy_above_hull_meV_per_atom": 0, "band_gap_eV": 7.29, "magnetic_order": "none"}, "notes_on_the_results": {"notes": ["With 2% less and more volume (steps of 0.02 in ln V), and the shape and atoms relaxed, the pressure changes by +0.73 and −0.67 GPa, which is a bulk modulus of 34.8 GPa.", "The r²SCAN gap changes by +128 meV when squeezed and by −124 meV when stretched, so dE/d ln V is −6.28 eV and dE/dP is 180.4 meV per GPa.", "The gap stays direct, so the least direct gap has nearly the same slope."]}, "run_times": {"this_property": ["r²SCAN relaxation in a fixed cell, 3 runs (2 atoms, 10×10×10 k-mesh, 1 step): 3 to 4 s each on 4 vCPUs (AMD EPYC), summing to 11 s.", "r²SCAN single point with band energies, 3 runs (2 atoms, 7×7×7 k-mesh, bands at 29 k-points): 4 s each on 4 vCPUs (AMD EPYC), summing to 12 s.", "Together these used 92 vCPU-seconds."]}}